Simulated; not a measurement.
{"formula": "Na3AlSe3", "space_group": "P2_1/c", "property": "relaxed structure and formation energy", "method": {"name": "r²SCAN+rVV10", "program": "dft"}, "notes": ["A learned potential took the relaxation's first steps, and DFT finished it. No distortion of lower symmetry was looked for, except any that an order of spins or orbitals brings, so the crystal may be unstable against one.", "The hull is built from a list of measured and predicted phases of these elements, in the same method. Most of those were relaxed by a learned potential and then loosely by DFT, which in a few left the potential's cell as it was.", "A label such as Na1 counts that element's sites, in the structure's order.", "The formation energy is relative to bcc Na, fcc Al and trigonal Se.", "Our list of phases has no other structure of this formula, so none was compared.", "The gap in r²SCAN+rVV10 is typically 20 to 30% too narrow, by our tests."], "values": {"formation_energy_eV_per_atom": -1.27, "energy_above_hull_meV_per_atom": 0, "cohesive_energy_eV_per_atom": 3.45, "band_gap_eV": 3.13, "gap_is_direct": false, "least_direct_gap_eV": 3.28, "density_g_per_cm3": 3.19, "volume_Å3_per_atom": 24.72, "magnetic_order": "none", "dimensions_of_bonding": 3, "is_polar": false, "nearest_neighbours_Å": {"Al–Se": 2.34, "Na–Se": 2.86}, "neighbours": {"Na1": "6 Se at 2.90 to 3.56 Å and 2 Al at 3.14 and 3.44 Å [NaSe₆ octahedron, uneven bonds, angles 70 to 103°]", "Na2": "6 Se at 2.86 to 3.43 Å and 2 Al at 3.27 and 3.30 Å [NaSe₆ octahedron, uneven bonds, angles 65 to 112°]", "Na3": "6 Se (4 at 2.98 to 3.02 and 2 at 3.40 to 3.50 Å) [NaSe₆ octahedron, uneven bonds, angles 74 to 99°]", "Al": "4 Se (2 at 2.34, 1 at 2.40 and 1 at 2.44 Å) [AlSe₄ tetrahedron, angles 98 to 113°]", "Se1 and Se2": "1 Al at 2.34 Å and 6 Na at 2.86 to 3.27 Å", "Se3": "2 Al at 2.40 and 2.44 Å (82° apart) and 6 Na (1 at 2.90 and 5 at 3.39 to 3.56 Å)"}, "shortest_distances_of_other_pairs_Å": {"Al–Al": 3.17, "Na–Na": 3.58}, "lowest_mixture_of_other_formulas": [{"formula": "Na5AlSe4", "space_group": "Pbca", "share_of_atoms": 0.714, "formation_energy_eV_per_atom": -1.266, "structure_is_by_analogy": true}, {"formula": "NaAlSe2", "space_group": "C2/c", "share_of_atoms": 0.286, "formation_energy_eV_per_atom": -1.211, "structure_is_from": "the Materials Project"}], "energy_above_that_mixture_meV_per_atom": -20}, "measured": ["Measured at an unlisted temperature: a = 7.499 Å, b = 7.203 Å, c = 15.136 Å and β = 119.33° (Eisenmann and Hofmann, Zeitschrift für Kristallographie 197, 141, 1991; COD 8104498). The relaxed volume is 2.9% smaller. In the measured cell, the relaxed fractional coordinates put every atom within 0.08 Å of its measured place.", "Measured: volume 25.46 Å³/atom (diffraction)."], "structure": {"cell": {"a": 7.42, "b": 7.12, "c": 14.982, "beta": 119.03}, "sites": [["Na", "4e", 0.0611, 0.0267, 0.2843], ["Na", "4e", 0.2735, 0.5068, 0.6108], ["Na", "4e", 0.3102, 0.0071, 0.5985], ["Al", "4e", 0.3357, 0.6392, 0.4185], ["Se", "4e", 0.0469, 0.7457, 0.9255], ["Se", "4e", 0.3442, 0.7364, 0.2711], ["Se", "4e", 0.3489, 0.2037, 0.9283]], "relaxed_in": "r²SCAN+rVV10", "before_relaxation": {"source": "a measured one from the Crystallography Open Database", "space_group": "P2_1/c", "cell": {"a": 7.499, "b": 7.203, "c": 15.136, "beta": 119.33}, "sites": [["Na", "4e", 0.0626, 0.0284, 0.2862], ["Na", "4e", 0.2721, 0.506, 0.6113], ["Na", "4e", 0.3059, 0.0059, 0.6017], ["Al", "4e", 0.3381, 0.6392, 0.4189], ["Se", "4e", 0.0518, 0.7464, 0.9259], ["Se", "4e", 0.3469, 0.7406, 0.2746], ["Se", "4e", 0.3502, 0.1983, 0.9278]]}}, "notes_on_the_results": {"notes": ["Through its 6 Se, Na1 shares faces with 2 Na and 1 Al, edges with 6 Na and 1 Al, and corners with 12 Na (Na–Se–Na 109 to 153°) and 3 Al. Through its 6 Se, Na2 shares faces with 2 Na and 2 Al, edges with 6 Na, and corners with 12 Na (Na–Se–Na 109 to 149°) and 2 Al. Through its 6 Se, Na3 shares faces with 2 Na, edges with 6 Na and 2 Al, and corners with 12 Na (Na–Se–Na 112 to 153°) and 4 Al. Through its 4 Se, Al shares faces with 3 Na, edges with 3 Na and 1 Al, and corners with 9 Na.", "The relaxed crystal is itself among the listed phases, one from the Materials Project, and the Materials Project or the COD lists a sample in its space group.", "No moments survive from a start with parallel spins.", "The band gap is indirect, from a point near k = (0.39, 0, −0.31) to Γ. The least direct gap lies at Γ. Here k is in the reciprocal axes of the conventional cell."], "on_the_method": {"known_error": "On compounds with a large volume per atom in our tests, it missed measured formation enthalpies by 0.06 eV per atom and volumes by 1.7% on average. Its competing phases and elements may have used any of our builds. Put on one zero, their energies agreed within 0.13 meV per atom in nine of ten, but about one magnetic run in fifty ended in another state."}}, "run_times": {"relaxation_and_ground_state": ["r²SCAN+rVV10 single point, 2 runs (28 atoms): 8 s (60 k-points) and 21 s (18 k-points, spin-polarised) on 16 vCPUs (AMD EPYC).", "r²SCAN+rVV10 relaxation (28 atoms, 18 k-points, 5 steps): 17 s on 16 vCPUs (AMD EPYC).", "r²SCAN+rVV10 single point with band energies, 2 runs (28 atoms, 18 k-points): 12 s (bands at 16 k-points) and 21 s (bands at 43 k-points) on 16 vCPUs (AMD EPYC).", "Together these used 21 vCPU-minutes."]}}